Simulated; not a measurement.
{"formula": "ZnSe", "space_group": "F-43m", "property": "band gap", "method": {"name": "HSE06, without phonons or spin–orbit coupling, but for the values that name the coupling", "program": "dft", "known_error": "In our tests on 150 semiconductors to which it gave 1 to 4 eV, HSE06 missed the measured gap by 0.3 eV on average, and was up to about 1 eV too narrow in ionic ones."}, "notes": ["The change that spin–orbit coupling makes to the gap is from HSE06 made self-consistent with it.", "In our tests on 16 gaps under 4 eV, HSE06 with the coupling was 0.2 eV narrower than measured on average, and it can be 1 eV narrower in an ionic crystal."], "structure": {"cell": {"a": 5.666}, "sites": [["Zn", "4a", 0, 0, 0], ["Se", "4c", 0.25, 0.25, 0.25]], "relaxed_in": "r²SCAN", "starting_structure": "a measured one from the Crystallography Open Database"}, "values": {"band_gap_eV": 2.42, "gap_type": "direct", "valence_top_at": "Γ", "conduction_bottom_at": "Γ", "least_direct_gap_eV": 2.42, "band_gap_with_spin_orbit_eV": 2.28, "least_direct_gap_with_spin_orbit_eV": 2.28}, "measured": ["The measured band gap is 2.82 eV, at 6 K, taken here to be of the form with space group F-43m (quoted by Camargo-Martínez and Baquero, arXiv:1206.3780, 2012).", "A measured gap includes the effects of vibrations and of spin–orbit coupling, which usually narrow it, and an optical one is lower again by the exciton's binding. Where the gap is indirect, a value that isn't said to be direct or indirect may be the lowest direct gap.", "Measured: band gap 2.8 eV (cubic).", "Measured: band gap 2.6 eV (cubic).", "Measured: band gap 2.8 eV (0 K).", "Measured: band gap 2.7 eV (p-type).", "Measured: band gap 2.67 eV (zincblende)."], "ground_state": {"method": "r²SCAN", "program": "dft", "energy_above_hull_meV_per_atom": 0, "band_gap_eV": 1.86, "magnetic_order": "none"}, "run_times": {"this_property": ["HSE06 single point (2 atoms, 6×6×6 k-mesh): 3 s on 16 vCPUs (Intel Xeon).", "r²SCAN+SOC single point with band energies (2 atoms, 5×5×5 k-mesh, with a search for the band edges): 7 s on 4 vCPUs (Intel Xeon 6975P-C).", "HSE06+SOC single point (2 atoms, 6×6×6 k-mesh): 13 s on 16 vCPUs (Intel Xeon).", "Together these used 4.7 vCPU-minutes."]}}